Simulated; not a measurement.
{"formula": "Na2Nb4O7(SeO3)4", "space_group": "P-1", "property": "relaxed structure and formation energy", "method": {"name": "r²SCAN", "program": "dft", "known_error": "On oxides and halides in our tests, it missed measured formation enthalpies by 0.07 eV per atom and volumes by 1% on average. Its competing phases and elements may have used any of our builds. Put on one zero, their energies agreed within 0.13 meV per atom in nine of ten, but about one magnetic run in fifty ended in another state."}, "notes": ["A learned potential took the relaxation's first steps, and DFT finished it. No distortion of lower symmetry was looked for, except any that an order of spins or orbitals brings, so the crystal may be unstable against one.", "The hull is built from a list of measured and predicted phases of these elements, in the same method. Most of those were relaxed by a learned potential and then loosely by DFT, which in a few left the potential's cell as it was.", "In our tests the cohesive energies of 22 transition metals missed by 0.4 eV per atom on average, and a compound carries its elements' errors in proportion.", "A label such as Nb1 counts that element's sites, in the structure's order.", "The formation energy is relative to bcc Na, bcc Nb, trigonal Se and O₂ molecules.", "Our list of phases has no other structure of this formula, so none was compared.", "The gap in r²SCAN is typically 20 to 30% too narrow, by our tests."], "values": {"formation_energy_eV_per_atom": -1.996, "energy_above_hull_meV_per_atom": 0, "cohesive_energy_eV_per_atom": 5.17, "band_gap_eV": 2.92, "gap_is_direct": false, "least_direct_gap_eV": 3.03, "density_g_per_cm3": 4.11, "volume_Å3_per_atom": 14.44, "magnetic_order": "none", "dimensions_of_bonding": 3, "is_polar": false, "nearest_neighbours_Å": {"Se–O": 1.66, "Nb–O": 1.8, "Na–O": 2.36}, "neighbours": {"Na": "7 O at 2.36 to 2.97 Å [2 more O at 3.31 to 3.39 Å]", "Nb1 and Nb2": "6 O at 1.80 to 2.15 Å [NbO₆ octahedron, uneven bonds, angles 82 to 100°]", "Se1 and Se2": "3 O at 1.66 to 1.76 Å [SeO₃ trigonal pyramid]", "O1 and O2": "2 Nb at 1.90 to 1.92 Å (175 to 180° apart)", "O3": "1 Se at 1.72 Å, 1 Nb at 2.06 Å (Se–O–Nb 139°) and 1 Na at 2.97 Å", "O4": "1 Se at 1.70 Å, 1 Nb at 2.14 Å and 1 Na at 2.36 Å", "O5 and O6": "1 Se at 1.72 to 1.76 Å and 1 Nb at 1.97 to 2.03 Å (Se–O–Nb 128 to 141°)", "O7": "1 Se at 1.70 Å, 1 Nb at 2.13 Å (Se–O–Nb 137°) and 2 Na at 2.69 and 2.84 Å", "O8": "1 Se at 1.66 Å and 3 Na (1 at 2.40, 1 at 2.41 and 1 at 2.46 Å)", "O9 and O10": "2 Nb (1 at 1.80 to 1.81 and 1 at 2.15 Å) (169 to 173° apart)"}, "shortest_distances_of_other_pairs_Å": {"Na–Se": 3.3, "Na–Na": 3.36, "Nb–Nb": 3.81, "Na–Nb": 3.83}, "lowest_mixture_of_other_formulas": [{"formula": "NaNbO(SeO3)2", "space_group": "Cmc2_1", "share_of_atoms": 0.759, "formation_energy_eV_per_atom": -1.691, "structure_is_from": "the Materials Project"}, {"formula": "Nb2O5", "space_group": "C2/c", "share_of_atoms": 0.241, "formation_energy_eV_per_atom": -2.889, "structure_is_from": "the Materials Project"}], "energy_above_that_mixture_meV_per_atom": -16}, "structure": {"cell": {"a": 3.944, "b": 10.198, "c": 10.942, "alpha": 106.09, "beta": 90.04, "gamma": 97.76}, "sites": [["Na", "2i", 0.2726, 0.4367, 0.3612], ["Nb", "2i", 0.0688, 0.054, 0.1816], ["Nb", "2i", 0.1613, 0.3137, 0.7956], ["Se", "2i", 0.157, 0.6758, 0.9159], ["Se", "2i", 0.216, 0.7821, 0.5141], ["O", "1a", 0, 0, 0], ["O", "2i", 0.042, 0.1282, 0.7997], ["O", "2i", 0.0646, 0.1501, 0.3738], ["O", "2i", 0.1042, 0.262, 0.1714], ["O", "2i", 0.101, 0.276, 0.6095], ["O", "2i", 0.1442, 0.3781, 0.9882], ["O", "2i", 0.189, 0.5256, 0.8029], ["O", "2i", 0.259, 0.6336, 0.542], ["O", "2i", 0.3781, 0.6746, 0.206], ["O", "2i", 0.4683, 0.9276, 0.8072]], "relaxed_in": "r²SCAN", "before_relaxation": {"source": "a calculated one from the Materials Project", "space_group": "P-1", "cell": {"a": 4.014, "b": 10.369, "c": 11.124, "alpha": 106.08, "beta": 90.05, "gamma": 97.42}, "sites": [["Na", "2i", 0.2765, 0.4371, 0.3607], ["Nb", "2i", 0.0682, 0.0537, 0.1812], ["Nb", "2i", 0.1609, 0.3125, 0.7959], ["Se", "2i", 0.1556, 0.6745, 0.9154], ["Se", "2i", 0.2143, 0.7828, 0.5134], ["O", "1a", 0, 0, 0], ["O", "2i", 0.0425, 0.128, 0.8008], ["O", "2i", 0.0638, 0.1473, 0.374], ["O", "2i", 0.1028, 0.262, 0.1724], ["O", "2i", 0.1037, 0.2741, 0.6098], ["O", "2i", 0.1465, 0.3773, 0.9884], ["O", "2i", 0.1823, 0.5239, 0.8024], ["O", "2i", 0.2551, 0.6338, 0.5411], ["O", "2i", 0.3803, 0.6766, 0.2054], ["O", "2i", 0.4711, 0.9301, 0.8091]]}}, "notes_on_the_results": {"notes": ["Through its 7 O, Na shares edges with 4 Na, 1 Nb and 2 Se, and corners with 2 Nb and 3 Se. Through its 6 O, Nb1 shares an edge with 1 Na, and corners with 4 Nb (Nb–O–Nb 169 to 180°) and 2 Se. Through its 6 O, Nb2 shares corners with 2 Na, 3 Nb (Nb–O–Nb 173 to 175°) and 3 Se. Through its 3 O, Se1 shares an edge with 1 Na, and corners with 1 Na and 3 Nb. Through its 3 O, Se2 shares an edge with 1 Na, and corners with 2 Na and 2 Nb.", "No moments survive from a start with parallel spins.", "The band gap is indirect, from the zone-boundary point k = (0.5, −0.5, 0.5) to the zone-boundary point k = (0, 0.5, −0.5). The least direct gap lies at the zone-boundary point k = (0.5, 0, −0.5). Here k is in the reciprocal axes of the conventional cell."]}, "run_times": {"relaxation_and_ground_state": ["The learned potential PET-MAD, first guess at the structure, which DFT may not use (29 atoms): 12 s on 4 vCPUs (AMD EPYC).", "r²SCAN single point, 2 runs (29 atoms): 13 s (24 k-points, spin-polarised) and 26 s (108 k-points) on 16 vCPUs (AMD EPYC).", "r²SCAN relaxation (29 atoms, 24 k-points, 8 steps): 17 s on 16 vCPUs (AMD EPYC).", "r²SCAN single point with band energies, 3 runs (29 atoms, 24 k-points): from 11 s (bands at 15 k-points) to 22 s (bands at 106 k-points) on 16 vCPUs (AMD EPYC), summing to 48 s.", "Together these used 29 vCPU-minutes."]}}